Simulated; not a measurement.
{"subject": "A step of wet etching: the Si–N bond of Si(NH₂)₃–N(SiH₃)₂, attacked in water by OH⁻ with N(CH₃)₄⁺, with 3 further water molecules", "context": "The cluster is a free molecule that stands for one site of silicon nitride, with no lattice to hold it. The etchant is met in concentrated TMAH. Clusters and etchants are crossed systematically, so this needn't be a workable etch, and one step's rate isn't a film's etch rate.", "cluster_smiles": "N[Si:1](N)(N)[N:2]([SiH3])[SiH3]", "etchant_smiles": "[OH-:3].C[N+](C)(C)C", "numbered_atoms": "1 is the centre, 2 leaves it, and 3 or an atom like it attacks. Protons on N, O, S and halogens are free to move, so the names are of the starting forms.", "total_charge": 0, "method": {"search": "A learned potential (OrbMol-v2), with a correction for the solvent that we fitted to DFT, searched at random for the complexes, intermediates and saddles, with protons passing directly or by way of the other molecules. It kept only paths on which the named etchant breaks the named bond, though a water may bind the centre too, and which leave the cluster's other bonds whole. So an attack by another of the molecules, on another bond or on a capping group may be faster. Most of that search ran on a quicker network that we taught to copy the potential, which then refined the lowest. All structures are closed shells, so no path by way of radicals, or of the solid's own electrons and holes, was searched.", "structures_and_vibrations": "B3LYP-D4 in PySCF, in a C-PCM continuum of water with SMD's radii (but at least 2 Å for metals), then converged the lowest candidates, followed each saddle downhill to both its ends by relaxations in short steps, and gave the vibrations, by differences of its forces. Its basis is def2-SVP on H to F, and def2-TZVP on heavier atoms without the main groups' f functions, with diffuse functions on N, chalcogens and halogens. Every structure, vibration and energy here is from DFT or beyond. ", "energies": "Final energies are single points by PySCF, in the def2-TZVPD basis with density fitting, in SMD's continuum of water at 25 °C, with SMD18's radii for Br and I and at least 2 Å for each metal. Elements past Kr have def2's scalar-relativistic core potentials, and there is no other relativity, no spin–orbit coupling and no counterpoise correction. The second continuum is C-PCM, with 1.2 times the van der Waals radii (1.32 Å for H, and at least 2.4 Å for metals) and no surface tensions. The values in a vacuum are on the same structures. There most ions with two or more negative charges don't bind their last electrons, which only the basis holds in. CCSD(T) is a composite estimate of its basis limit in a vacuum, with ωB97M-V's solvation energy added: Hartree–Fock in quadruple zeta, MP2's correlation extrapolated from triple and quadruple zeta (both by PySCF), and Psi4's DLPNO-CCSD(T) less its local MP2 in triple zeta, with its normal cut-offs, but for a tight one on pairs and looser ones on triples. The bases are jun-cc-pV(n+d)Z for H, B to F and Al to Cl, cc-pwCVnZ for the d block, and aug-cc-pwCVnZ less its highest diffuse shell for the heavier p block, with core potentials from Cu on. The d block's outer cores and the heavier p block's d shells are correlated, and other cores are frozen. On 14 small reactions of ours, the local approximation was 0.014 eV (0.6% of their mean size) from canonical CCSD(T) on average, and at most 0.04 eV (3%), and bound every complex a little too weakly.", "charges_and_bond_orders": "Charges, Wiberg's bond orders (both in intrinsic atomic orbitals) and frontier levels are ωB97M-V's in SMD. Atoms are numbered by their lines in that point's own structure, and angles are in degrees.", "free_energies": "A free energy adds to each method's energy the zero-point and thermal terms of a rigid rotor and harmonic oscillator, with Grimme's free-rotor entropy for soft modes, at 1 mol/L. Each state is the lowest arrangement that was found for it, with no symmetry number or entropy of conformers, so values are for one bond. Changes of conformer and of hydrogen bonds, the moves of protons away from an intermediate's centre or within the reactants' and products' complexes, and a metal's uptake of water are all taken to be fast.", "barriers_and_rates": "The barrier is the largest rise in free energy along the path, from the separate reactants, their complex, or any intermediate that is reached before that rise's top. B3LYP-D4, with estimated thermal terms, judges which minima off the path are so reached. But where such a minimum seemed deep enough to raise the barrier, and its way in lay within about 30 kJ/mol of that top, ωB97M-V at 25 °C settles it for all methods. Every method's barrier is along the path that is lowest by ωB97M-V, which needn't be its own lowest. Rates are Eyring's, with no tunnelling or recrossing. The continuum is that of pure water at 25 °C at every temperature, which is a rough stand-in for a hot or concentrated bath, and its own entropy is counted in the energy. Bringing molecules together costs a gas's entropy here, so a barrier from the separate reactants probably grows too fast with temperature, by roughly 15 kJ/mol in 100 K, and these rates give no reliable activation energy."}, "known_errors": "These calculations missed their check against measurements, in every method. On 31 measured rates of molecules in water, ωB97M-V's barriers are 13 kJ/mol (17%) off on average, which is over a hundredfold in rate. It orders 49 of 53 clearly different pairs of molecules' rates rightly, but its differences are about as far off as the measured ones are large. Against 19 etch rates of Si, Ge and their compounds, each taken as one site's barrier, it's 27 kJ/mol (30%) off, and orders only 16 of 21 clear pairs rightly, so it doesn't predict selectivities. Its 22 activation energies are 30 kJ/mol (51%) too low on average. No molecule tested an oxidation, fluoride's attack on Si, or any bond of Si or Ge but Si–O, and nothing tested HfO₂, ZrO₂, a low-k film or any III–V compound but AlN. For Si–N bonds, ωB97M-V's barriers are 38 kJ/mol (40%) too low on average against six etch rates of silicon nitride, and they wrongly make it faster than silica in dilute HF. Water's own path also runs in such a bath, so a barrier above water's doesn't mean that this etchant slows the step. In our own tests, three new searches in place of the one, with an earlier and less thorough way of following them up, moved 102 barriers by 4 kJ/mol (6%) on average, 13 of them by over 10, and by at most 26. Converging and vibrating the structures again in a triple-zeta basis on every atom moved 21 smaller cases' barriers by 1.2 kJ/mol (1.4%) on average, and by at most 4. The forces leave out the grid's response. Adding it, on a finer grid, moved 34 structures' free energies by 0.3 kJ/mol on average (0.4% of a typical barrier), and by at most 3.", "separate_reactants": {"about": "The zero of every level is the cluster alone at 1 mol/L, and the etchant together with its waters at 1 mol/L, each in the continuum. That leaves out the coming together of C₄H₁₂N⁺ and OH⁻ from a dilute bath, whose free energy is +6 kJ/mol by ωB97M-V at 1 mol/L, from three waters round each.", "cluster": {"centre": "Si2", "centre's_charge": 1.73, "centre's_neighbours": [{"atoms": "Si2–N5", "group": "N(Si)(Si), which leaves", "length_ang": 1.753, "bond_order": 0.69, "charge": -1.33, "hydrogen_bonds_accepted": 0}, {"atoms": "Si2–N1", "group": "NH₂", "length_ang": 1.714, "bond_order": 0.82, "charge": -1.05, "hydrogen_bonds_accepted": 0, "angle_from_the_leaving_atom": 118}, {"atoms": "Si2–N3", "group": "NH₂", "length_ang": 1.719, "bond_order": 0.8, "charge": -1.04, "hydrogen_bonds_accepted": 0, "angle_from_the_leaving_atom": 104}, {"atoms": "Si2–N4", "group": "NH₂", "length_ang": 1.718, "bond_order": 0.8, "charge": -1.04, "hydrogen_bonds_accepted": 0, "angle_from_the_leaving_atom": 104}], "highest_filled_eV": -9.353, "lowest_empty_eV": 0.843}, "etchant_with_its_waters": {"molecules": "C₄H₁₂N⁺ + OH⁻ + 3 H₂O", "highest_filled_eV": -9.823}}, "mechanism": "associative: the centre takes a new group, and the bond breaks afterwards", "lowest_path_found": [{"point": "the reactants' complex", "molecules": "Si₃H₁₂N₄ + C₄H₁₂N⁺ + OH⁻ + 3 H₂O", "free_energy_at_25_C_kJ_per_mol": {"ωB97M-V": 20.9, "PBE0-D3(BJ)": 16.9, "r²SCAN-D4": 17.3, "LC-ωPBE-D3(BJ)": 20.8, "ωB97M-V in C-PCM": 28.9}, "energy_without_thermal_terms_by_ωB97M-V_kJ_per_mol": -44.7, "centre": "Si2", "centre's_charge": 1.74, "centre's_neighbours": [{"atoms": "Si2–N5", "group": "N(Si)(Si), which leaves", "length_ang": 1.75, "bond_order": 0.71, "charge": -1.33, "hydrogen_bonds_accepted": 0}, {"atoms": "Si2–N1", "group": "NH₂", "length_ang": 1.729, "bond_order": 0.78, "charge": -1.01, "hydrogen_bonds_accepted": 1, "angle_from_the_leaving_atom": 115}, {"atoms": "Si2–N3", "group": "NH₂", "length_ang": 1.729, "bond_order": 0.77, "charge": -1.02, "hydrogen_bonds_accepted": 1, "angle_from_the_leaving_atom": 111}, {"atoms": "Si2–N4", "group": "NH₂", "length_ang": 1.704, "bond_order": 0.83, "charge": -1.02, "hydrogen_bonds_accepted": 0, "angle_from_the_leaving_atom": 105}]}, {"point": "saddle 1", "what": "Between the two ends of its descents, Si2–O8 forms.", "unstable_mode_per_cm": "138i", "that_mode_mostly_changes": ["Si2–O8"], "free_energy_at_25_C_kJ_per_mol": {"ωB97M-V": 52.0, "PBE0-D3(BJ)": 53.9, "r²SCAN-D4": 52.3, "LC-ωPBE-D3(BJ)": 55.5, "ωB97M-V in C-PCM": 54.1}, "energy_without_thermal_terms_by_ωB97M-V_kJ_per_mol": -12.6, "centre": "Si2", "centre's_charge": 1.7, "centre's_neighbours": [{"atoms": "Si2–N5", "group": "N(Si)(Si), which leaves", "length_ang": 1.79, "bond_order": 0.66, "charge": -1.32, "hydrogen_bonds_accepted": 0}, {"atoms": "Si2–N1", "group": "NH₂", "length_ang": 1.748, "bond_order": 0.74, "charge": -0.98, "hydrogen_bonds_accepted": 1, "angle_from_the_leaving_atom": 101}, {"atoms": "Si2–N3", "group": "NH₂", "length_ang": 1.73, "bond_order": 0.79, "charge": -1.03, "hydrogen_bonds_accepted": 0, "angle_from_the_leaving_atom": 100}, {"atoms": "Si2–N4", "group": "NH₂", "length_ang": 1.73, "bond_order": 0.78, "charge": -1.02, "hydrogen_bonds_accepted": 0, "angle_from_the_leaving_atom": 100}, {"atoms": "Si2–O8", "group": "OH", "length_ang": 2.527, "bond_order": 0.16, "charge": -0.93, "hydrogen_bonds_accepted": 2, "angle_from_the_leaving_atom": 177}], "other_imaginary_modes_counted_as_real_per_cm": ["3i"]}, {"point": "intermediate 1", "what": "an adduct", "molecules": "Si₃H₁₃N₄O⁻ + C₄H₁₂N⁺ + 3 H₂O", "free_energy_at_25_C_kJ_per_mol": {"ωB97M-V": 34.5, "PBE0-D3(BJ)": 31.4, "r²SCAN-D4": 30.8, "LC-ωPBE-D3(BJ)": 35.7, "ωB97M-V in C-PCM": 31.3}, "energy_without_thermal_terms_by_ωB97M-V_kJ_per_mol": -52.9, "centre": "Si2", "centre's_charge": 1.69, "centre's_neighbours": [{"atoms": "Si2–N5", "group": "N(Si)(Si), which leaves", "length_ang": 1.798, "bond_order": 0.65, "charge": -1.31, "hydrogen_bonds_accepted": 0}, {"atoms": "Si2–N1", "group": "NH₂", "length_ang": 1.78, "bond_order": 0.72, "charge": -0.99, "hydrogen_bonds_accepted": 1, "angle_from_the_leaving_atom": 117}, {"atoms": "Si2–N3", "group": "NH₂", "length_ang": 1.774, "bond_order": 0.72, "charge": -0.98, "hydrogen_bonds_accepted": 1, "angle_from_the_leaving_atom": 119}, {"atoms": "Si2–N4", "group": "NH₂", "length_ang": 1.865, "bond_order": 0.58, "charge": -0.98, "hydrogen_bonds_accepted": 1, "angle_from_the_leaving_atom": 97}, {"atoms": "Si2–O16", "group": "OH", "length_ang": 1.826, "bond_order": 0.49, "charge": -0.92, "hydrogen_bonds_accepted": 0, "angle_from_the_leaving_atom": 86}]}, {"point": "held point 1", "what": "No clearly lower saddle was found for this part, in which Si2–N5 breaks. So B3LYP-D4 held that bond at a series of lengths, and relaxed each structure from its neighbour, starting from an arrangement that the learned potential had searched for. This is that scan's highest point.", "scan's_lengths_ang": [1.94, 2.09, 2.25, 2.41, 2.58], "scan's_B3LYP-D4_energies_above_a_minimum_with_the_bond_whole_kJ_per_mol": [13.6, 16.9, 24.1, 29.5, 30.2], "free_energy_at_25_C_kJ_per_mol": {"ωB97M-V": 51.3, "PBE0-D3(BJ)": 48.2, "r²SCAN-D4": 49.0, "LC-ωPBE-D3(BJ)": 57.0, "ωB97M-V in C-PCM": 54.6}, "energy_without_thermal_terms_by_ωB97M-V_kJ_per_mol": -20.2, "centre": "Si2", "centre's_charge": 1.75, "centre's_neighbours": [{"atoms": "Si2–N5", "group": "N(Si)(Si), which leaves", "length_ang": 2.583, "bond_order": 0.18, "charge": -1.38, "hydrogen_bonds_accepted": 0}, {"atoms": "Si2–N1", "group": "NH₂", "length_ang": 1.74, "bond_order": 0.76, "charge": -0.99, "hydrogen_bonds_accepted": 1, "angle_from_the_leaving_atom": 83}, {"atoms": "Si2–N3", "group": "NH₂", "length_ang": 1.745, "bond_order": 0.75, "charge": -0.99, "hydrogen_bonds_accepted": 1, "angle_from_the_leaving_atom": 84}, {"atoms": "Si2–N4", "group": "NH₂", "length_ang": 1.741, "bond_order": 0.76, "charge": -0.99, "hydrogen_bonds_accepted": 1, "angle_from_the_leaving_atom": 79}, {"atoms": "Si2–O16", "group": "OH", "length_ang": 1.702, "bond_order": 0.66, "charge": -0.94, "hydrogen_bonds_accepted": 0, "angle_from_the_leaving_atom": 174}]}, {"point": "the products' complex", "molecules": "SiH₆N₃O⁻ + C₄H₁₂N⁺ + Si₂H₇N + 3 H₂O", "free_energy_at_25_C_kJ_per_mol": {"ωB97M-V": -25.6, "PBE0-D3(BJ)": -25.4, "r²SCAN-D4": -31.1, "LC-ωPBE-D3(BJ)": -21.2, "ωB97M-V in C-PCM": -28.9}, "energy_without_thermal_terms_by_ωB97M-V_kJ_per_mol": -87.0, "centre": "Si2", "centre's_charge": 1.74, "centre's_neighbours": [{"atoms": "Si2–N5", "group": "NH(Si)(Si), which leaves", "length_ang": 3.612, "bond_order": 0, "charge": -1.2, "hydrogen_bonds_accepted": 0}, {"atoms": "Si2–N1", "group": "NH₂", "length_ang": 1.733, "bond_order": 0.77, "charge": -1.06, "hydrogen_bonds_accepted": 0}, {"atoms": "Si2–N3", "group": "NH₂", "length_ang": 1.764, "bond_order": 0.69, "charge": -1.01, "hydrogen_bonds_accepted": 1}, {"atoms": "Si2–N4", "group": "NH₂", "length_ang": 1.729, "bond_order": 0.79, "charge": -1.06, "hydrogen_bonds_accepted": 0}, {"atoms": "Si2–O8", "group": "O", "length_ang": 1.606, "bond_order": 0.9, "charge": -1.07, "hydrogen_bonds_accepted": 3}]}], "barrier": {"at_25_C_kJ_per_mol": {"ωB97M-V": 52.0, "PBE0-D3(BJ)": 53.9, "r²SCAN-D4": 52.3, "LC-ωPBE-D3(BJ)": 57.0, "ωB97M-V in C-PCM": 54.6}, "range_over_the_methods_kJ_per_mol": 5.0, "that_range_as_percent_of_ωB97M-V's_barrier": 10, "by_ωB97M-V_it_runs": "from the separate reactants to saddle 1", "its_parts_by_ωB97M-V_kJ_per_mol": {"energy_in_a_vacuum": -10.7, "the_continuum": -2.0, "zero_point_energy": 9.7, "thermal_enthalpy": -1.2, "minus_T_times_entropy": 56.2}, "the_same_rise_by_the_structures'_B3LYP-D4_kJ_per_mol": 64.6}, "rates": [{"celsius": 25, "barrier_by_ωB97M-V_kJ_per_mol": 52.0, "log10_of_the_rate_per_second_with_1_mol_per_L_of_etchant_with_its_parts_together": {"ωB97M-V": 3.7, "PBE0-D3(BJ)": 3.4, "r²SCAN-D4": 3.6, "LC-ωPBE-D3(BJ)": 2.8, "ωB97M-V in C-PCM": 3.2}}, {"celsius": 80, "barrier_by_ωB97M-V_kJ_per_mol": 62.7, "log10_of_the_rate_per_second_with_1_mol_per_L_of_etchant_with_its_parts_together": {"ωB97M-V": 3.6, "PBE0-D3(BJ)": 3.3, "r²SCAN-D4": 3.5, "LC-ωPBE-D3(BJ)": 2.8, "ωB97M-V in C-PCM": 3.1}}], "other_minima": [{"point": "intermediate 2", "what": "an adduct", "molecules": "Si₃H₁₄N₄O + C₄H₁₂N⁺ + OH⁻ + 2 H₂O", "free_energy_at_25_C_kJ_per_mol": {"ωB97M-V": 14.7, "PBE0-D3(BJ)": 13.4, "r²SCAN-D4": 6.4, "LC-ωPBE-D3(BJ)": 12.5, "ωB97M-V in C-PCM": 32.1}, "energy_without_thermal_terms_by_ωB97M-V_kJ_per_mol": -60.5, "centre": "Si2", "centre's_charge": 1.69, "centre's_neighbours": [{"atoms": "Si2–N5", "group": "N(Si)(Si), which leaves", "length_ang": 1.782, "bond_order": 0.62, "charge": -1.34, "hydrogen_bonds_accepted": 0}, {"atoms": "Si2–N1", "group": "NH₃", "length_ang": 1.973, "bond_order": 0.44, "charge": -0.78, "hydrogen_bonds_accepted": 0, "angle_from_the_leaving_atom": 92}, {"atoms": "Si2–N3", "group": "NH₃", "length_ang": 2.078, "bond_order": 0.36, "charge": -0.75, "hydrogen_bonds_accepted": 0, "angle_from_the_leaving_atom": 89}, {"atoms": "Si2–N4", "group": "NH₂", "length_ang": 1.726, "bond_order": 0.8, "charge": -1.02, "hydrogen_bonds_accepted": 0, "angle_from_the_leaving_atom": 114}, {"atoms": "Si2–O8", "group": "O", "length_ang": 1.602, "bond_order": 0.93, "charge": -1.07, "hydrogen_bonds_accepted": 2, "angle_from_the_leaving_atom": 115}]}, {"point": "intermediate 3", "what": "an adduct", "molecules": "Si₃H₁₄N₄O + C₄H₁₂N⁺ + OH⁻ + 2 H₂O", "free_energy_at_25_C_kJ_per_mol": {"ωB97M-V": 0.7, "PBE0-D3(BJ)": 2.7, "r²SCAN-D4": -3.2, "LC-ωPBE-D3(BJ)": 3.5, "ωB97M-V in C-PCM": 4.0}, "energy_without_thermal_terms_by_ωB97M-V_kJ_per_mol": -75.3, "centre": "Si2", "centre's_charge": 1.71, "centre's_neighbours": [{"atoms": "Si2–N5", "group": "N(Si)(Si), which leaves", "length_ang": 1.828, "bond_order": 0.59, "charge": -1.32, "hydrogen_bonds_accepted": 0}, {"atoms": "Si2–N1", "group": "NH₃", "length_ang": 2.206, "bond_order": 0.3, "charge": -0.77, "hydrogen_bonds_accepted": 0, "angle_from_the_leaving_atom": 179}, {"atoms": "Si2–N3", "group": "NH₂", "length_ang": 1.757, "bond_order": 0.73, "charge": -1.0, "hydrogen_bonds_accepted": 1, "angle_from_the_leaving_atom": 98}, {"atoms": "Si2–N4", "group": "NH₂", "length_ang": 1.732, "bond_order": 0.8, "charge": -1.03, "hydrogen_bonds_accepted": 0, "angle_from_the_leaving_atom": 96}, {"atoms": "Si2–O8", "group": "OH", "length_ang": 1.659, "bond_order": 0.72, "charge": -0.95, "hydrogen_bonds_accepted": 0, "angle_from_the_leaving_atom": 94}]}], "ways_into_side_wells": [{"from": "intermediate 1", "to": "intermediate 3", "point": "saddle 2", "what": "Between the two ends of its descents, H45 moves from O15 to N4.", "unstable_mode_per_cm": "1061i", "that_mode_mostly_changes": ["N4–H45", "O15–H45"], "free_energy_at_25_C_kJ_per_mol": {"ωB97M-V": 39.9, "PBE0-D3(BJ)": 31.9, "r²SCAN-D4": 28.3, "LC-ωPBE-D3(BJ)": 36.9, "ωB97M-V in C-PCM": 42.9}, "energy_without_thermal_terms_by_ωB97M-V_kJ_per_mol": -39.0, "centre": "Si2", "centre's_charge": 1.7, "centre's_neighbours": [{"atoms": "Si2–N5", "group": "N(Si)(Si), which leaves", "length_ang": 1.792, "bond_order": 0.65, "charge": -1.32, "hydrogen_bonds_accepted": 0}, {"atoms": "Si2–N1", "group": "NH₂", "length_ang": 1.773, "bond_order": 0.73, "charge": -0.99, "hydrogen_bonds_accepted": 1, "angle_from_the_leaving_atom": 118}, {"atoms": "Si2–N3", "group": "NH₂", "length_ang": 1.765, "bond_order": 0.73, "charge": -0.99, "hydrogen_bonds_accepted": 1, "angle_from_the_leaving_atom": 119}, {"atoms": "Si2–N4", "group": "NH₂", "length_ang": 1.931, "bond_order": 0.51, "charge": -0.88, "hydrogen_bonds_accepted": 1, "angle_from_the_leaving_atom": 95}, {"atoms": "Si2–O16", "group": "OH", "length_ang": 1.793, "bond_order": 0.52, "charge": -0.93, "hydrogen_bonds_accepted": 0, "angle_from_the_leaving_atom": 88}], "other_changing_bonds": [{"atoms": "N4–H45", "length_ang": 1.293, "bond_order": 0.45}, {"atoms": "O15–H45", "length_ang": 1.232, "bond_order": 0.42}]}, {"from": "intermediate 3", "to": "intermediate 2", "point": "saddle 3", "what": "Between the two ends of its descents, H29 moves from O8 to O15 and H43 moves from O14 to N1.", "unstable_mode_per_cm": "1009i", "that_mode_mostly_changes": ["O14–H43", "N1–H43"], "free_energy_at_25_C_kJ_per_mol": {"ωB97M-V": 33.6, "PBE0-D3(BJ)": 25.9, "r²SCAN-D4": 16.2, "LC-ωPBE-D3(BJ)": 28.6, "ωB97M-V in C-PCM": 45.0}, "energy_without_thermal_terms_by_ωB97M-V_kJ_per_mol": -33.7, "centre": "Si2", "centre's_charge": 1.71, "centre's_neighbours": [{"atoms": "Si2–N5", "group": "N(Si)(Si), which leaves", "length_ang": 1.782, "bond_order": 0.63, "charge": -1.34, "hydrogen_bonds_accepted": 0}, {"atoms": "Si2–N1", "group": "NH₃", "length_ang": 1.876, "bond_order": 0.55, "charge": -0.87, "hydrogen_bonds_accepted": 0, "angle_from_the_leaving_atom": 97}, {"atoms": "Si2–N3", "group": "NH₃", "length_ang": 2.094, "bond_order": 0.35, "charge": -0.75, "hydrogen_bonds_accepted": 0, "angle_from_the_leaving_atom": 88}, {"atoms": "Si2–N4", "group": "NH₂", "length_ang": 1.721, "bond_order": 0.82, "charge": -1.02, "hydrogen_bonds_accepted": 0, "angle_from_the_leaving_atom": 115}, {"atoms": "Si2–O8", "group": "OH", "length_ang": 1.644, "bond_order": 0.78, "charge": -0.97, "hydrogen_bonds_accepted": 0, "angle_from_the_leaving_atom": 113}], "other_changing_bonds": [{"atoms": "N1–H43", "length_ang": 1.27, "bond_order": 0.47}, {"atoms": "O8–H29", "length_ang": 1.058, "bond_order": 0.6}, {"atoms": "O14–H43", "length_ang": 1.249, "bond_order": 0.4}, {"atoms": "O15–H29", "length_ang": 1.448, "bond_order": 0.26}]}], "net_reaction": {"about": "That bond's reaction with the neutral reagent, between separate molecules in the continuum with no explicit water, each at 1 mol/L but for water, which is pure. Against eight measured equilibria, ωB97M-V's net reactions are 28 kJ/mol (109%) too favourable for the four in which HF replaces a borate's OH, and 6 (47%) off on average for the rest.", "smiles": "N[Si](N)(N)N([SiH3])[SiH3] + O >> N[Si](N)(N)O + [SiH3]N[SiH3]", "free_energy_at_25_C_kJ_per_mol": {"ωB97M-V": -39.8, "PBE0-D3(BJ)": -35.9, "r²SCAN-D4": -43.0, "LC-ωPBE-D3(BJ)": -33.3, "CCSD(T)": -39.8, "ωB97M-V in C-PCM": -43.4}, "energy_without_thermal_terms_by_ωB97M-V_kJ_per_mol": -16.6}, "other_saddles_or_held_points": {"about": "These are the structures' own B3LYP-D4 energies, with no thermal terms, above the reactants' complex. None is on the paths above.", "list": [{"between": ["intermediate 2", "a side reaction's product"], "is_a_saddle": true, "energy_kJ_per_mol": 7.6, "changing_bonds_ang": ["N–H 1.09", "Si–N 2.56"]}, {"between": ["the products' complex", "a side reaction's product"], "is_a_saddle": true, "energy_kJ_per_mol": 57.6, "changing_bonds_ang": ["Si–N 2.42", "N–H 2.14", "Si–O 2.96"]}, {"between": ["intermediate 3", "a side reaction's product"], "is_a_saddle": true, "energy_kJ_per_mol": 58.7, "changing_bonds_ang": ["Si–O 2.46", "O–H 1.18", "O–H 1.24"]}, {"between": ["the products' complex", "an adduct"], "is_a_saddle": true, "energy_kJ_per_mol": 67.6, "changing_bonds_ang": ["Si–N 2.42"]}, {"between": ["the products' complex", "intermediate 3"], "is_a_saddle": true, "energy_kJ_per_mol": 71.9, "changing_bonds_ang": ["Si–N 2.35", "O–H 1.48", "O–H 1.05"]}]}, "starts_in_the_search": 8380, "series": ["Si–N(SiH₃)₂, with NH₂ or OH on the centre, in which what changes is the number of OH groups on the centre", "Si–N(SiH₃)₂, with NH₂ or F on the centre, in which what changes is the number of F groups on the centre", "Si(NH₂)₃ bound to N, in which what changes is the group that leaves", "Si(NH₂)₃ bound to SiH₃ through a bridge, in which what changes is the bridge", "Si(NH₂)₃–N(SiH₃)₂ with each etchant"], "structures_ang": {"the separate cluster": ["N 1.807 -1.118 0.863", "Si 0.476 -0.040 0.820", "N 1.180 1.517 1.002", "N -0.638 -0.689 1.956", "N -0.447 0.081 -0.665", "Si -1.771 -1.019 -0.920", "Si 0.114 1.170 -1.901", "H 1.645 -2.122 0.871", "H 2.655 -0.896 0.346", "H 0.599 2.352 0.958", "H 1.931 1.647 1.678", "H -1.552 -0.261 2.090", "H -0.289 -1.055 2.839", "H -2.937 -0.713 -0.053", "H -2.219 -0.906 -2.331", "H -1.373 -2.428 -0.673", "H -0.627 0.890 -3.157", "H -0.118 2.595 -1.552", "H 1.563 0.993 -2.170"], "the reactants' complex": ["N 1.152 1.151 -1.966", "Si -0.532 0.773 -2.061", "N -1.237 2.189 -2.759", "N -1.048 0.392 -0.482", "N -0.931 -0.644 -3.007", "Si -0.757 -2.210 -2.265", "Si -1.385 -0.434 -4.672", "O -2.412 0.916 2.615", "C -0.035 -2.182 1.917", "N 1.290 -1.584 2.285", "C 2.076 -2.567 3.098", "C 2.048 -1.245 1.036", "C 1.071 -0.336 3.086", "O 1.648 2.588 0.516", "O -1.657 4.024 -0.484", "O -0.768 2.706 1.650", "H 1.779 0.371 -1.767", "H 1.548 1.696 -2.732", "H -2.224 2.170 -3.016", "H -0.715 2.707 -3.466", "H -1.959 -0.035 -0.335", "H -0.834 1.036 0.279", "H -0.797 -3.250 -3.323", "H 0.536 -2.313 -1.547", "H -1.844 -2.505 -1.296", "H -2.737 0.166 -4.815", "H -1.394 -1.757 -5.342", "H -0.425 0.450 -5.382", "H -1.955 0.070 2.513", "H -0.580 -2.412 2.839", "H 0.146 -3.096 1.338", "H -0.585 -1.454 1.311", "H 2.227 -3.472 2.498", "H 3.041 -2.114 3.355", "H 1.508 -2.800 4.006", "H 2.211 -2.168 0.467", "H 1.449 -0.540 0.451", "H 3.005 -0.794 1.321", "H 2.049 0.081 3.354", "H 0.508 0.378 2.475", "H 0.505 -0.597 3.988", "H 1.486 2.131 -0.342", "H 0.744 2.622 0.955", "H -1.478 3.423 -1.240", "H -1.763 1.607 2.241", "H -0.645 3.336 2.374", "H -1.331 3.526 0.330"], "saddle 1": ["N 1.271 1.377 0.144", "Si 0.295 0.945 1.528", "N 0.145 2.231 2.675", "N -0.991 -0.163 1.194", "N 1.409 -0.129 2.427", "Si 1.448 -1.813 2.025", "Si 2.539 0.580 3.530", "O -1.184 2.494 0.187", "C -1.077 -3.240 -3.344", "N -1.155 -2.312 -2.170", "C -1.152 -3.108 -0.899", "C 0.025 -1.387 -2.181", "C -2.419 -1.511 -2.250", "O -1.345 2.164 -2.360", "O 2.698 3.692 0.618", "O 0.050 4.810 0.259", "H 1.945 0.659 -0.121", "H 0.755 1.668 -0.683", "H -0.398 3.041 2.389", "H -0.093 1.974 3.631", "H -1.756 0.185 0.623", "H -1.358 -0.709 1.972", "H 0.244 -2.557 2.481", "H 1.585 -2.037 0.564", "H 2.619 -2.445 2.687", "H 1.911 1.041 4.798", "H 3.264 1.736 2.944", "H 3.555 -0.440 3.906", "H -2.045 2.539 0.623", "H -1.080 -2.641 -4.263", "H -0.150 -3.819 -3.268", "H -1.947 -3.907 -3.320", "H -2.028 -3.768 -0.900", "H -1.190 -2.407 -0.057", "H -0.228 -3.698 -0.862", "H -0.041 -0.731 -1.307", "H 0.939 -1.990 -2.135", "H -0.001 -0.802 -3.108", "H -3.271 -2.201 -2.239", "H -2.407 -0.934 -3.183", "H -2.460 -0.837 -1.387", "H -1.331 1.210 -2.515", "H -1.316 2.269 -1.338", "H 2.978 3.672 1.545", "H 2.218 2.818 0.484", "H 0.980 4.553 0.415", "H -0.448 3.926 0.243"], "intermediate 1": ["N 3.375 -0.306 -0.152", "Si 1.637 -0.010 0.093", "N 0.562 -1.161 0.911", "N 2.016 0.776 1.741", "N 0.925 1.441 -0.694", "Si 0.941 1.398 -2.428", "Si 0.432 2.835 0.185", "O 3.955 -3.022 0.293", "C -3.214 1.371 -1.408", "N -3.287 0.053 -0.699", "C -2.424 -0.945 -1.410", "C -2.803 0.218 0.711", "C -4.706 -0.430 -0.687", "O 2.016 -3.057 2.352", "O 3.364 -0.852 3.432", "O 1.300 -0.864 -1.485", "H 3.713 -0.245 -1.112", "H 4.018 0.205 0.450", "H 0.091 -0.829 1.752", "H -0.121 -1.618 0.313", "H 1.209 1.033 2.312", "H 2.609 1.607 1.695", "H 2.252 1.081 -3.052", "H 0.700 2.821 -2.850", "H -0.146 0.658 -3.118", "H -0.405 2.493 1.365", "H -0.402 3.710 -0.682", "H 1.555 3.680 0.683", "H 3.321 -3.224 1.016", "H -3.571 1.235 -2.436", "H -2.171 1.707 -1.409", "H -3.845 2.091 -0.874", "H -1.393 -0.578 -1.406", "H -2.490 -1.902 -0.879", "H -2.789 -1.051 -2.438", "H -2.864 -0.752 1.216", "H -1.765 0.564 0.682", "H -3.440 0.955 1.213", "H -4.740 -1.393 -0.164", "H -5.042 -0.547 -1.724", "H -5.323 0.311 -0.166", "H 1.463 -2.449 1.778", "H 2.544 -2.407 2.868", "H 4.281 -0.875 3.121", "H 2.876 -0.236 2.770", "H 2.008 -1.438 -1.805", "H 3.775 -2.054 0.125"], "held point 1": ["N 2.007 -0.639 -0.768", "Si 2.195 -0.569 0.960", "N 0.804 -1.192 1.811", "N 3.200 0.592 1.779", "N 0.761 1.564 0.707", "Si -0.212 2.002 2.002", "Si 1.274 2.621 -0.494", "O 2.624 0.508 4.524", "C -2.664 1.526 -1.391", "N -2.341 0.109 -1.757", "C -1.352 0.094 -2.883", "C -1.748 -0.586 -0.567", "C -3.591 -0.597 -2.183", "O 0.848 -3.077 -1.639", "O -0.312 -3.562 0.874", "O 3.273 -1.869 1.181", "H 1.456 0.084 -1.224", "H 2.888 -0.747 -1.273", "H 1.046 -1.540 2.740", "H -0.009 -0.589 1.909", "H 3.006 1.570 1.583", "H 4.203 0.412 1.725", "H -1.208 0.937 2.352", "H -1.029 3.242 1.785", "H 0.509 2.246 3.298", "H 1.190 2.031 -1.869", "H 2.711 3.048 -0.381", "H 0.498 3.902 -0.575", "H 2.832 0.522 3.547", "H -3.082 2.028 -2.271", "H -1.741 2.021 -1.069", "H -3.393 1.516 -0.572", "H -1.122 -0.949 -3.129", "H -1.797 0.604 -3.745", "H -0.445 0.615 -2.557", "H -0.853 -0.034 -0.259", "H -2.491 -0.587 0.239", "H -1.493 -1.611 -0.855", "H -3.335 -1.630 -2.445", "H -4.008 -0.074 -3.053", "H -4.303 -0.580 -1.350", "H 1.242 -2.211 -1.354", "H 0.372 -3.368 -0.831", "H -1.271 -3.421 0.873", "H 0.074 -2.693 1.194", "H 2.971 -2.712 0.817", "H 1.818 1.042 4.594"], "the products' complex": ["N 0.224 -3.639 -0.547", "Si -0.656 -2.442 -1.440", "N -2.390 -2.346 -1.132", "N -0.626 -3.031 -3.066", "N -1.400 -0.156 1.256", "Si -1.089 -1.228 2.566", "Si -2.582 1.086 1.108", "O -0.028 -1.003 -1.100", "C 3.323 2.938 1.294", "N 2.134 2.033 1.179", "C 1.393 2.337 -0.089", "C 2.592 0.606 1.162", "C 1.224 2.251 2.350", "O -3.555 -0.521 -2.855", "O 2.329 -0.574 -2.184", "O -1.201 1.028 -2.366", "H -0.089 -4.608 -0.553", "H 0.582 -3.394 0.373", "H -2.637 -1.941 -0.228", "H -2.896 -3.227 -1.225", "H 0.265 -3.311 -3.470", "H -1.199 -2.571 -3.771", "H 0.357 -1.562 2.611", "H -1.487 -0.577 3.841", "H -1.830 -2.518 2.472", "H -3.216 1.276 2.438", "H -3.652 0.756 0.128", "H -1.980 2.376 0.681", "H -0.865 -0.384 0.389", "H 3.852 2.702 2.225", "H 2.971 3.976 1.306", "H 3.976 2.766 0.429", "H 1.063 3.382 -0.055", "H 0.532 1.666 -0.157", "H 2.070 2.174 -0.935", "H 3.118 0.398 2.101", "H 1.713 -0.040 1.063", "H 3.262 0.466 0.306", "H 0.361 1.584 2.242", "H 1.776 2.020 3.269", "H 0.900 3.298 2.350", "H -3.164 -1.207 -2.230", "H -4.320 -0.163 -2.381", "H 2.223 -0.843 -3.108", "H 1.426 -0.745 -1.765", "H -2.066 0.632 -2.601", "H -0.740 0.282 -1.881"], "intermediate 2": ["N -0.361 1.220 -2.551", "Si -1.304 0.259 -1.110", "N -2.341 -0.576 0.486", "N -1.476 1.762 -0.280", "N -2.671 -0.156 -2.175", "Si -2.594 -1.670 -2.998", "Si -3.969 0.972 -2.315", "O -0.181 -0.877 -0.989", "C 3.290 0.779 1.792", "N 2.229 0.002 2.512", "C 2.457 0.094 3.990", "C 2.285 -1.434 2.084", "C 0.884 0.569 2.175", "O 2.122 2.197 -1.748", "O -0.294 -3.160 0.204", "O 2.356 -0.448 -1.711", "H -0.276 -2.252 -0.260", "H -0.910 1.975 -2.970", "H -3.239 -0.132 0.692", "H -1.791 -0.558 1.349", "H -1.005 2.611 -0.577", "H -1.846 1.855 0.661", "H -1.397 -1.774 -3.875", "H -3.799 -1.830 -3.852", "H -2.547 -2.823 -2.057", "H -4.647 1.218 -1.013", "H -4.984 0.442 -3.261", "H -3.515 2.293 -2.827", "H -0.988 -3.652 -0.258", "H 3.097 0.714 0.716", "H 3.243 1.822 2.127", "H 4.266 0.342 2.035", "H 2.402 1.148 4.286", "H 1.679 -0.488 4.499", "H 3.449 -0.315 4.217", "H 2.127 -1.479 1.001", "H 3.271 -1.836 2.347", "H 1.494 -1.984 2.607", "H 0.120 0.001 2.719", "H 0.864 1.623 2.477", "H 0.724 0.475 1.097", "H 2.124 2.527 -0.838", "H 0.560 1.634 -2.229", "H -0.140 0.571 -3.310", "H -2.535 -1.560 0.292", "H 2.351 0.560 -1.709", "H 1.414 -0.660 -1.452"], "intermediate 3": ["N 2.588 2.815 0.118", "Si 0.471 2.273 -0.181", "N 0.736 1.342 1.285", "N 0.213 3.984 -0.106", "N -1.282 1.826 -0.451", "Si -1.663 1.065 -1.950", "Si -2.523 2.382 0.601", "O 0.983 1.581 -1.599", "C -0.160 -2.322 2.202", "N -0.946 -2.607 0.957", "C -1.533 -3.983 1.042", "C -0.043 -2.518 -0.237", "C -2.047 -1.599 0.822", "O 1.467 -1.597 -3.277", "O 2.970 -0.051 -1.803", "O 2.827 -0.573 0.790", "H 1.814 0.990 -1.655", "H 3.168 1.974 0.155", "H 1.288 1.774 2.024", "H -0.101 0.942 1.704", "H -0.632 4.385 -0.502", "H 0.956 4.673 -0.055", "H -1.070 -0.281 -2.149", "H -1.371 1.881 -3.159", "H -3.144 0.853 -1.967", "H -3.089 3.709 0.218", "H -3.670 1.433 0.637", "H -2.012 2.520 1.990", "H 2.079 -0.996 -2.732", "H -0.835 -2.397 3.062", "H 0.256 -1.312 2.127", "H 0.645 -3.062 2.281", "H -2.194 -4.027 1.915", "H -0.714 -4.705 1.145", "H -2.100 -4.176 0.123", "H 0.367 -1.505 -0.289", "H -0.633 -2.736 -1.134", "H 0.764 -3.251 -0.120", "H -2.624 -1.832 -0.080", "H -2.686 -1.659 1.711", "H -1.597 -0.604 0.736", "H 0.578 -1.257 -3.097", "H 2.926 3.371 -0.670", "H 2.787 3.351 0.968", "H 3.763 0.325 -2.210", "H 2.056 0.007 1.002", "H 2.967 -0.403 -0.190"], "saddle 2": ["N 3.407 -0.528 -0.182", "Si 1.685 -0.130 -0.043", "N 0.534 -1.127 0.849", "N 2.100 0.757 1.621", "N 1.100 1.353 -0.863", "Si 1.274 1.373 -2.589", "Si 0.447 2.722 -0.047", "O 3.821 -3.228 0.540", "C -3.654 1.564 -0.910", "N -3.351 0.133 -0.582", "C -2.227 -0.351 -1.447", "C -2.957 0.024 0.861", "C -4.570 -0.704 -0.831", "O 1.926 -2.867 2.595", "O 3.286 -0.666 3.335", "O 1.346 -1.031 -1.556", "H 3.777 -0.581 -1.129", "H 4.070 -0.016 0.397", "H 0.056 -0.706 1.644", "H -0.151 -1.614 0.276", "H 1.285 1.097 2.136", "H 2.703 1.574 1.491", "H 2.604 0.921 -3.069", "H 1.186 2.812 -2.995", "H 0.208 0.697 -3.371", "H -0.409 2.312 1.096", "H -0.408 3.507 -0.976", "H 1.475 3.656 0.494", "H 3.195 -3.294 1.295", "H -3.944 1.625 -1.965", "H -2.754 2.162 -0.728", "H -4.474 1.903 -0.267", "H -1.339 0.256 -1.241", "H -2.029 -1.401 -1.203", "H -2.528 -0.251 -2.496", "H -2.734 -1.027 1.082", "H -2.069 0.643 1.027", "H -3.793 0.376 1.477", "H -4.333 -1.745 -0.582", "H -4.841 -0.616 -1.889", "H -5.383 -0.334 -0.195", "H 1.380 -2.371 1.927", "H 2.479 -2.123 2.971", "H 4.209 -0.748 3.054", "H 2.727 0.017 2.476", "H 1.964 -1.748 -1.750", "H 3.704 -2.278 0.264"], "saddle 3": ["N -0.577 1.215 -2.163", "Si -1.416 0.054 -0.951", "N -2.263 -1.129 0.555", "N -1.987 1.385 -0.021", "N -2.595 -0.647 -2.089", "Si -2.121 -2.047 -2.980", "Si -4.117 0.147 -2.258", "O -0.102 -0.908 -0.729", "C 2.963 -0.701 1.619", "N 1.938 -0.178 2.580", "C 2.613 0.245 3.850", "C 0.940 -1.256 2.879", "C 1.236 0.998 1.970", "O 0.936 2.938 -1.123", "O 2.008 -0.898 -2.075", "O 3.168 1.423 -1.529", "H 1.803 -0.987 -3.016", "H -1.258 1.743 -2.715", "H -3.259 -0.960 0.717", "H -1.787 -1.007 1.452", "H -1.744 2.344 -0.244", "H -2.522 1.318 0.837", "H -0.848 -1.829 -3.718", "H -3.176 -2.389 -3.968", "H -1.917 -3.233 -2.104", "H -4.890 0.159 -0.986", "H -4.932 -0.560 -3.278", "H -3.967 1.563 -2.690", "H 0.764 -0.853 -1.334", "H 2.454 -1.000 0.696", "H 3.685 0.097 1.412", "H 3.463 -1.562 2.079", "H 3.336 1.035 3.612", "H 1.849 0.621 4.541", "H 3.124 -0.624 4.280", "H 0.466 -1.560 1.939", "H 1.468 -2.102 3.334", "H 0.191 -0.855 3.572", "H 0.491 1.367 2.685", "H 1.979 1.774 1.754", "H 0.749 0.668 1.047", "H 0.718 2.977 -0.181", "H 0.182 2.075 -1.618", "H -0.011 0.702 -2.842", "H -2.167 -2.116 0.309", "H 2.389 2.013 -1.344", "H 2.746 0.539 -1.763"]}, "run_times": ["search by a learned potential (OrbMol-v2) plus a model of solvation (47 atoms): 1,803 s on 32 vCPUs (AMD EPYC).", "convergence of saddles, with the descents to their ends, by B3LYP-D4 in C-PCM water, in PySCF, 10 runs (47 atoms): 2,088 to 6,578 s each on 16 vCPUs (AMD EPYC, Intel Xeon).", "relaxation of the lowest candidates by B3LYP-D4 in C-PCM water, in PySCF, 5 runs (47 atoms): 1,419 to 1,983 s each on 16 vCPUs (AMD EPYC, Intel Xeon).", "vibrations by B3LYP-D4 in C-PCM water, in PySCF, 20 runs (47 atoms): 1,273 to 2,718 s each on 32 vCPUs (AMD EPYC, Intel Xeon).", "def2-TZVPD single points in PySCF, in four functionals in SMD water, and in ωB97M-V also in C-PCM and a vacuum, 11 runs (47 atoms): 957 to 2,239 s each on 16 vCPUs (AMD EPYC, Intel Xeon).", "search by a learned potential (OrbMol-v2) plus a model of solvation, 5 runs (12 to 47 atoms): 99 to 2,044 s each on 16 vCPUs (AMD EPYC, Intel Xeon).", "relaxed scan of a bond by B3LYP-D4 in C-PCM water, in PySCF (47 atoms): 2,335 s on 16 vCPUs (AMD EPYC).", "relaxation of the lowest candidates by B3LYP-D4 in C-PCM water, in PySCF, 2 runs (19 to 28 atoms): 196 to 419 s each on 8 vCPUs (AMD EPYC).", "vibrations by B3LYP-D4 in C-PCM water, in PySCF, 2 runs (19 to 28 atoms): 234 to 659 s each on 16 vCPUs (AMD EPYC).", "search by a learned potential (OrbMol-v2) plus a model of solvation, 2 runs (3 to 10 atoms): 10 to 133 s each on 4 vCPUs (AMD EPYC).", "relaxation of the lowest candidates by B3LYP-D4 in C-PCM water, in PySCF, 3 runs (3 to 12 atoms): 17 to 146 s each on 4 vCPUs (AMD EPYC).", "vibrations by B3LYP-D4 in C-PCM water, in PySCF, 3 runs (3 to 12 atoms): 7 to 191 s each on 4 vCPUs (AMD EPYC).", "def2-TZVPD single points in PySCF, in four functionals in SMD water, and in ωB97M-V also in C-PCM and a vacuum, 5 runs (3 to 28 atoms): 18 to 758 s each on 4 vCPUs (AMD EPYC)."]}